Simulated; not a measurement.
{"formula": "Mg2Ag5In", "space_group": "Pbam", "property": "orbital make-up of the electronic states", "method": {"name": "r²SCAN, with Löwdin's projections of the states", "program": "our DFT code", "known_error": "In our tests on 61 crystals, our DFT code and VASP agreed within 0.05 eV on a centre and 1 point on a share nine times in ten, but another choice of orbitals often changes a share by 10 to 60% of itself, and typically moves a centre by 0.1 eV, or by 0.3 for an early metal's d and 0.7 for a metal's p."}, "notes": ["Our DFT code projects the states on free atoms' orbitals, made orthogonal by Löwdin's method, and our own script averages over energy, so counts and shares are approximate.", "A shell's centre is the mean energy of the middle 80% of its filled states, over all its element's atoms, and its marks are the means around their 10% and 90% points. Its count includes its share of the bonds, so a formally empty shell has one too.", "Energies are from the Fermi level, and states are counted down to −12 eV, or −17 for In 5s and In 5p. A shell may have gaps between its marks, so its centre is a mean and needn't be a level. Weight in a distant band can pull a mark far out, and the centre too.", "Densities of states are of both spins, and are converged to about 5%, except beside narrow peaks and in dips. Those at the Fermi level are averaged over about 0.1 eV, so beside a steep edge they take in its tail.", "These states are calculated without spin–orbit coupling, which would split In 5p."], "caution": "Some of these results are doubtful; see the notes after them.", "values": {"filled_shells": {"Ag 4d": {"electrons_per_atom": 9.9, "centre_eV": -5.26, "lower_mark_eV": -6.2, "upper_mark_eV": -4.2}, "In 5s": {"electrons_per_atom": 1.5, "centre_eV": -6.06, "lower_mark_eV": -8.4, "upper_mark_eV": -1.4}, "In 5p": {"electrons_per_atom": 3.1, "centre_eV": -3.17, "lower_mark_eV": -6.4, "upper_mark_eV": -0.6}}, "states_at_the_fermi_level_per_eV_per_atom": 0.26, "mean_states_per_eV_per_atom_in_ranges_from_the_fermi_level": {"−1.5 to 0 eV": 0.28, "−0.3 to 0 eV": 0.26, "0 to 0.3 eV": 0.26, "0 to 1.5 eV": 0.27}, "shares_at_the_fermi_level_percent": {"In 5p": 24, "Ag 4d": 8, "In 5s": 5, "the rest": 63}, "states_at_the_fermi_level_per_eV_per_atom_of_its_element": {"Ag 4d": 0.034, "In 5s": 0.093, "In 5p": 0.49}}, "structure": {"cell": {"a": 5.799, "b": 11.596, "c": 4.322}, "sites": [["Mg", "4g", 0.2132, 0.1316, 0], ["Ag", "2b", 0, 0, 0.5], ["Ag", "4g", 0.2257, 0.3768, 0], ["Ag", "4h", 0.0388, 0.7501, 0.5], ["In", "2d", 0, 0.5, 0.5]], "relaxed_in": "r²SCAN", "starting_structure": "a calculated one from the Alexandria database"}, "ground_state": {"method": "r²SCAN", "program": "our DFT code", "energy_above_hull_meV_per_atom": 12, "magnetic_order": "none"}, "notes_on_the_results": {"notes": ["Within 1.5 eV of the Fermi level the density of states, per eV and atom and averaged over about 0.1 eV, is highest (0.34) at −1.45 eV. Within 1.5 eV of the Fermi level it is lowest (0.25) at +0.10 eV.", "The rest of the states lies in shells that aren't named, such as most elements' outer s, or in no orbital, as between the atoms. At the Fermi level it is so large that the named shells are a poor description. Most metals' empty p shells aren't projected on, so their neighbours' counts and shares take in part of that weight."]}, "run_times": {"this_property": ["Our DFT code, r²SCAN single point with density of states (16 atoms, 144 k-points, 1,080-point k-mesh for the density of states): 45 s on 16 vCPUs (AMD EPYC)."]}}